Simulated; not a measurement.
{"formula": "Y4IrSe3", "space_group": "Cmmm", "property": "plasma frequency and Fermi velocity", "method": {"name": "r²SCAN", "program": "The DFT code and BoltzTraP2 26.3.1", "known_error": "In our tests on 28 metals, its plasma frequencies missed the measured ones by 13% in the median and were mostly too high, most of all in the magnets Fe and FeSn, at 1.7 and 2.6 times the measured."}, "notes": ["BoltzTraP2 interpolated the bands from 648 irreducible k-points. The sums over the Fermi surface are at 300 K, without spin–orbit coupling. The plasma frequency is Drude's, unscreened. All electrons are taken to have one mean free path λ, which isn't calculated. Correlations that make electrons heavier are left out.", "These are the figures of the magnetic order that is given, and can change much with that order."], "caution": "The crystal's structure or ground state is in some doubt; see the notes after the results.", "values": {"plasma_frequency_eV": 2.25, "rms_fermi_velocity_1e5_m_per_s": 3.54, "resistivity_times_mean_free_path_1e-16_ohm_m2": 37.6, "lowest_plasma_frequency_eV": 1.04, "highest_plasma_frequency_eV": 3.08, "resistivity_times_mean_free_path_along_best_axis_1e-16_ohm_m2": 20.2, "resistivity_times_mean_free_path_along_worst_axis_1e-16_ohm_m2": 143}, "structure": {"cell": {"a": 8.407, "b": 11.674, "c": 4.014}, "sites": [["Y", "4g", 0.2716, 0, 0], ["Y", "4j", 0, 0.2655, 0.5], ["Ir", "2c", 0.5, 0, 0.5], ["Se", "2d", 0, 0, 0.5], ["Se", "4e", 0.25, 0.25, 0]], "relaxed_in": "r²SCAN", "starting_structure": "a calculated one from the Alexandria database"}, "ground_state": {"method": "r²SCAN", "program": "dft", "energy_above_hull_meV_per_atom": 27, "magnetic_order": "antiferromagnetic"}, "notes_on_the_results": {"notes": ["The plasma frequency is 3.08 eV along c, 2.16 along a and 1.04 along b, with a root mean square of 2.25. On their own k-mesh, these sums have 0.38 states per eV and atom at the Fermi level.", "The resistivity times λ is 20.2 × 10⁻¹⁶ Ω m² along c, 42.9 along a and 143 along b, with a harmonic mean of 37.6.", "The remaining notes are on the crystal's structure and ground state.", "Only some starts reach its moments, and DFT often gives such a metal moments that the real one lacks, so this one's may not be real.", "Spin–orbit coupling takes the ground state's density of states at the Fermi level from 0.38 to 0.54 per eV per atom. So large a change may come from a sharp peak, and is then unreliable."]}, "run_times": {"this_property": ["r²SCAN single point with band energies, 7 runs (16 atoms, 216 k-points, spin-polarised): from 26 s (bands at 46 k-points) to 1.8 min (bands at 648 k-points) on 16 vCPUs (AMD EPYC), summing to 8.1 min.", "BoltzTraP2, band interpolation and Boltzmann transport, 4 runs (16 atoms, 12 bands): from 3 s (46 irreducible k-points) to 5 s (648 irreducible k-points) on 4 vCPUs (Intel Xeon), summing to 14 s.", "Together these used 2.2 vCPU-hours."]}}